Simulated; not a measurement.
{"formula": "Sr2PdPtBi4", "space_group": "Amm2", "property": "relaxed structure and formation energy", "method": {"name": "r²SCAN+rVV10", "program": "dft"}, "notes": ["A learned potential took the relaxation's first steps, and DFT finished it. No distortion of lower symmetry was looked for, except any that an order of spins or orbitals brings, so the crystal may be unstable against one.", "The values with spin–orbit coupling rest on a further run, with no atom moved. All the others leave it out. In our tests on four compounds of Pb, formation energies lay 0.12 eV per atom below measured enthalpies on average without the coupling, and 0.03 below with it.", "The hull is built from a list of measured and predicted phases of these elements, in the same method. Most of those were relaxed by a learned potential and then loosely by DFT, which in a few left the potential's cell as it was.", "In our tests the cohesive energies of 22 transition metals missed by 0.4 eV per atom on average, and a compound carries its elements' errors in proportion.", "Without spin–orbit coupling, which lowers free atoms of Tl, Pb, Bi and Po, the cohesive energy is too high.", "The states at the Fermi level are averaged over about 0.1 eV.", "A label such as Sr1 counts that element's sites, in the structure's order.", "Our list of phases has no other structure of this formula, so none was compared."], "values": {"formation_energy_eV_per_atom": -0.626, "energy_above_hull_meV_per_atom": 57, "cohesive_energy_eV_per_atom": 3.71, "band_gap_eV": 0.0, "states_at_fermi_level_per_eV_per_atom": 0.35, "unenhanced_sommerfeld_coefficient_mJ_per_K2_per_mol_of_atoms": 0.81, "density_g_per_cm3": 9.31, "volume_Å3_per_atom": 29.26, "magnetic_order": "none", "formation_energy_with_spin_orbit_eV_per_atom": -0.585, "band_gap_with_spin_orbit_eV": 0.0, "states_at_fermi_level_with_spin_orbit_per_eV_per_atom": 0.36, "dimensions_of_bonding": 3, "is_polar": true, "nearest_neighbours_Å": {"Pd–Bi": 2.68, "Pt–Bi": 2.69, "Sr–Bi": 3.53}, "neighbours": {"Sr1": "10 Bi at 3.53 to 3.82 Å and 4 Pt at 3.81 Å", "Sr2": "10 Bi at 3.53 to 3.82 Å and 4 Pd at 3.81 Å", "Pd": "5 Bi (1 at 2.68, 2 at 2.75 and 2 at 2.83 Å) and 4 Sr at 3.81 Å", "Pt": "5 Bi (1 at 2.69, 2 at 2.75 and 2 at 2.83 Å) and 4 Sr at 3.81 Å", "Bi1 and Bi4": "2 Pd at 2.75 to 2.83 Å, 2 Pt at 2.75 to 2.83 Å, 4 Bi at 3.53 Å and 4 Sr at 3.53 to 3.82 Å", "Bi2": "1 Pd at 2.68 Å, 2 Bi at 3.04 Å and 6 Sr (2 at 3.71 and 4 at 3.73 Å)", "Bi3": "1 Pt at 2.69 Å, 2 Bi at 3.04 Å and 6 Sr (2 at 3.69 and 4 at 3.73 Å)"}, "lowest_mixture_of_other_formulas": [{"formula": "Sr2Pd3Bi4", "space_group": "I4/mmm", "share_of_atoms": 0.375, "formation_energy_eV_per_atom": -0.66, "structure_is_by_analogy": true}, {"formula": "Sr2Bi3", "space_group": "Pnna", "share_of_atoms": 0.25, "formation_energy_eV_per_atom": -0.855, "structure_is_from": "the Materials Project"}, {"formula": "SrPtBi", "space_group": "Pnma", "share_of_atoms": 0.2, "formation_energy_eV_per_atom": -0.868, "structure_is_from": "Alexandria"}, {"formula": "PtBi2", "space_group": "Pbca", "share_of_atoms": 0.175, "formation_energy_eV_per_atom": -0.274, "structure_is_from": "the Materials Project"}], "energy_above_that_mixture_meV_per_atom": 57}, "structure": {"cell": {"a": 5.174, "b": 4.777, "c": 18.937}, "sites": [["Sr", "2a", 0, 0, 0], ["Sr", "2b", 0.5, 0, 0.2144], ["Pd", "2a", 0, 0, 0.7911], ["Pt", "2b", 0.5, 0, 0.4237], ["Bi", "2a", 0, 0, 0.3628], ["Bi", "2a", 0, 0, 0.6496], ["Bi", "2b", 0.5, 0, 0.5656], ["Bi", "2b", 0.5, 0, 0.8518]], "relaxed_in": "r²SCAN+rVV10", "before_relaxation": {"source": "a calculated one from the Open Quantum Materials Database", "space_group": "Amm2", "cell": {"a": 5.262, "b": 4.771, "c": 19.203}, "sites": [["Sr", "2a", 0, 0, 0], ["Sr", "2b", 0.5, 0, 0.2153], ["Pd", "2a", 0, 0, 0.7904], ["Pt", "2b", 0.5, 0, 0.4266], ["Bi", "2a", 0, 0, 0.3649], ["Bi", "2a", 0, 0, 0.6495], ["Bi", "2b", 0.5, 0, 0.5681], ["Bi", "2b", 0.5, 0, 0.8511]]}}, "notes_on_the_results": {"notes": ["The formation energy is relative to fcc Sr (ferromagnetic in r²SCAN+rVV10, unlike the real metal; the moments lower that metal by about 8 meV per Sr atom), fcc Pd (ferromagnetic in r²SCAN+rVV10, unlike the real metal; the moments lower that metal by about 10 meV per Pd atom), fcc Pt and rhombohedral Bi.", "No moments survive from a start with parallel spins."], "on_the_method": {"known_error": "On compounds with a large volume per atom in our tests, it missed measured formation enthalpies by 0.06 eV per atom and volumes by 1.7% on average. Its competing phases and elements may have used any of our builds. Put on one zero, their energies agreed within 0.13 meV per atom in nine of ten, but about one magnetic run in fifty ended in another state."}}, "run_times": {"relaxation_and_ground_state": ["The learned potential PET-MAD, first guess at the structure, which DFT may not use (8 atoms): 13 s on 4 vCPUs (AMD EPYC).", "r²SCAN+rVV10 single point, 2 runs (8 atoms): 15 s (189 k-points, light settings) and 20 s (48 k-points, spin-polarised) on 4 vCPUs.", "r²SCAN+rVV10 single point, 2 runs (8 atoms): 12 s (189 k-points, spin-polarised, light settings) and 15 s (450 k-points) on 16 vCPUs (AMD EPYC).", "r²SCAN+rVV10 relaxation, 2 runs (8 atoms): 21 s (160 k-points, 7 steps) and 29 s (450 k-points, 5 steps) on 16 vCPUs (AMD EPYC).", "r²SCAN+rVV10 single point with band energies (8 atoms, 216 k-points, bands at 202 k-points): 20 s on 16 vCPUs (AMD EPYC).", "r²SCAN+rVV10 single point with density of states (8 atoms, 72 k-points, 576-point k-mesh for the density of states): 13 s on 16 vCPUs (AMD EPYC).", "r²SCAN+rVV10+SOC single point with density of states (8 atoms, 72 k-points, 576-point k-mesh for the density of states): 36 s on 16 vCPUs (AMD EPYC).", "Together these used 42 vCPU-minutes."]}}